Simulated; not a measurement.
{"subject": "Segregation of Sc to the coincidence interface of Cu(111) with β-Si3N4(0001)", "series": ["Guests at the coincidence interface of Cu(111) with β-Si3N4(0001), in which the guest changes", "Sc at the interfaces of Cu (fcc), in which the other material or the faces that meet changes"], "method": "Plane-wave PAW r²SCAN, at a cutoff of 510 eV, with no spin–orbit coupling, zero-point energy or entropy. The periodic cell has 116 sites and one guest for every 0.50 nm² of the interface, 7.6 Å from its images. Its size is fixed, and its second interface, whose atoms are held, is 14.0 Å away across the Cu. The learned potential PET-MAD proposed forms at the interface from 20 starts. r²SCAN relaxed 5 of those forms, mostly the likeliest to be lowest. The perfect crystal, in a cell of 108 sites, was searched likewise. The starts had the guest both on sites and in holes, and an atom that it replaces goes to the perfect crystal. A guest beside a vacancy wasn't tried, and a large one may lie lower there. Nor was it tried on the sites of the Si3N4 or inside that, where it may lie lower. Relaxations ran to 0.015 eV/Å, looser than the program's default, on 6 k-points with a Gaussian smearing of 0.25 eV. Each energy is a single point on 42 k-points, at a smearing of 0.15 eV, with a search for lower electronic states, extrapolated to no smearing. In those the program solves a few k-points and interpolates to the rest, which isn't its default, and the search's trials take a coarser mesh. The other cells' meshes are about as dense. The other methods are such single points on r²SCAN's lowest structures, scaled to their own volume of Cu: PBEsol (480 eV, lengths × 0.9964) and RPBE (480 eV, lengths × 1.0269). Neighbours are an element's atoms up to 1.25 times as far as its nearest. A segregation energy is a form's energy less that of the guest's lowest form in the perfect crystal, so a negative one means that the interface binds it. Whether the guest would dissolve or precipitate isn't tested.", "known_errors": "In our tests on 6 cases at interfaces, twice the area moved the lowest segregation energy by 0.04 eV on average (8% of the mean size, and at most 0.11 eV), and the change in the work of separation by 0.07 eV on average (8% of the mean size, and at most 0.18 eV). Harder searches on other potentials found a form over 0.05 eV lower, in the bulk or at the interface, in none of 20 random cases, and on the faces in 4 of 20. None of those tests had a compound wire or SiO2. ", "lab_check": "Too few measurements could be compared to pass or fail our segregation energies at interfaces. Against the only one, a loosely measured enthalpy at Al's interface with Al₂O₃, r²SCAN bound the guest too weakly, by 57% of the measured size.", "clean_interface": {"method": "r²SCAN", "surface_cells_of_wire_and_partner": [9, 1], "angle_between_their_shortest_lattice_vectors_deg": 0.0, "wire_strain_percent": 0, "partner_principal_strains_percent": [-0.3, -0.3], "wire_thickness_A": 14.0, "partner_thickness_A": 11.8, "wire_atoms_in_a_full_layer": 9, "wire_atoms_added_at_the_interface": -3, "wires_outer_layers": [{"atoms": 6, "spacing_from_the_partners_first_layer_A": 1.36}], "pairs_across_the_interface": {"Cu-N": {"shortest_A": 2.0, "within_2.44_A": {"pairs_per_nm2": 12.0, "mean_A": 2.01}}, "Cu-Si": {"shortest_A": 2.43, "within_2.92_A": {"pairs_per_nm2": 12.0, "mean_A": 2.51}}}, "work_of_separation_J_m2": 2.74, "parted_face": "The faces keep the interface's own arrangement or number of atoms, so they aren't both perfect.", "work_of_adhesion_against_a_perfect_face_J_m2": 2.17, "work_of_parting_one_layer_within_the_wire_J_m2": 2.68, "found_by": "learned potentials' searches over translations and the number of the wire's atoms, with the lowest forms relaxed in r²SCAN. The orientation and termination were chosen, and the interface was kept sharp."}, "in_the_perfect_crystal": [{"form": "in place of Cu", "r²SCAN": {"site_without_the_guest": {"neighbours": "12 Cu at a mean 2.53 Å", "Voronoi_volume_A3": 11.4}, "guest_to_neighbours_A": {"Cu": [2.61, 2.61, 2.61, 2.61, 2.61, 2.61, 2.62, 2.62, 2.62, 2.62, 2.62, 2.62]}, "guest_Voronoi_volume_A3": 12.6, "largest_move_of_the_host_A": 0.09, "guest_Bader_charge_e": 1.51, "guest_Hirshfeld_moment_muB": 0.0}, "PBEsol": {"guest_Hirshfeld_moment_muB": 0.0}, "RPBE": {"guest_Hirshfeld_moment_muB": 0.0}}], "at_the_interface": [{"form": "in place of Cu, 0.2 Å from the plane", "such_places_per_nm2": 6.02, "r²SCAN": {"site_without_the_guest": {"neighbours": "1 N at a mean 2.01 Å, 7 Cu at a mean 2.57 Å and 3 Si at a mean 2.94 Å", "Voronoi_volume_A3": 12.8}, "guest_off_that_site_A": 0.83, "guest_to_neighbours_A": {"N": [2.11, 2.36, 2.58], "Cu": [2.6, 2.61, 2.62, 2.76, 2.83, 2.84, 3.18], "Si": [2.88, 2.89, 2.9, 3.48, 3.51]}, "guest_Voronoi_volume_A3": 13.7, "largest_move_of_the_host_A": 0.54, "guest_Bader_charge_e": 1.71, "guest_Hirshfeld_moment_muB": 0.0, "segregation_energy_eV": -1.54}, "PBEsol": {"guest_Hirshfeld_moment_muB": 0.0}, "RPBE": {"guest_Hirshfeld_moment_muB": 0.0}}, {"form": "interstitial, 1.3 Å from the plane, towards the Si3N4", "such_places_per_nm2": 2.01, "r²SCAN": {"nearest_site_of_the_clean_cell_A": 2.49, "guest_to_neighbours_A": {"N": [2.38, 2.38, 2.38, 2.46, 2.46, 2.46], "Cu": [2.65, 2.65, 2.65], "Si": [2.79, 2.79, 2.79, 2.83, 2.84, 2.84]}, "guest_Voronoi_volume_A3": 13.0, "largest_move_of_the_host_A": 0.19, "guest_Bader_charge_e": 1.72, "guest_Hirshfeld_moment_muB": 0.0, "segregation_energy_eV": -1.47}}, {"form": "in place of Cu, 1.8 Å from the plane (the roomiest site)", "such_places_per_nm2": 6.02, "r²SCAN": {"site_without_the_guest": {"neighbours": "10 Cu at a mean 2.51 Å", "Voronoi_volume_A3": 13.0}, "guest_off_that_site_A": 1.08, "guest_to_neighbours_A": {"N": [2.37], "Cu": [2.57, 2.61, 2.64, 2.7, 2.73, 2.9, 2.93, 3.09], "Si": [2.85, 2.99]}, "guest_Voronoi_volume_A3": 15.5, "largest_move_of_the_host_A": 0.5, "guest_Bader_charge_e": 1.63, "guest_Hirshfeld_moment_muB": 0.0, "segregation_energy_eV": -1.04}}, {"form": "in place of Cu, 0.3 Å from the plane", "such_places_per_nm2": 6.02, "r²SCAN": {"site_without_the_guest": {"neighbours": "1 N at a mean 2.00 Å, 7 Cu at a mean 2.52 Å and 2 Si at a mean 2.69 Å", "Voronoi_volume_A3": 12.2}, "guest_off_that_site_A": 0.76, "guest_to_neighbours_A": {"N": [2.11, 2.33], "Si": [2.56, 2.89], "Cu": [2.62, 2.63, 2.72, 2.86, 2.88, 2.92, 3.03]}, "guest_Voronoi_volume_A3": 14.8, "largest_move_of_the_host_A": 0.84, "guest_Bader_charge_e": 1.68, "guest_Hirshfeld_moment_muB": 0.0, "segregation_energy_eV": -0.91}}, {"form": "in place of Cu, 2.7 Å from the plane (the tightest site)", "such_places_per_nm2": 6.02, "r²SCAN": {"site_without_the_guest": {"neighbours": "12 Cu at a mean 2.53 Å", "Voronoi_volume_A3": 11.4}, "guest_to_neighbours_A": {"Cu": [2.56, 2.56, 2.56, 2.58, 2.58, 2.58, 2.6, 2.6, 2.61, 2.61, 2.64, 2.67]}, "guest_Voronoi_volume_A3": 12.4, "largest_move_of_the_host_A": 0.15, "guest_Bader_charge_e": 1.49, "guest_Hirshfeld_moment_muB": 0.0, "segregation_energy_eV": 0.27}}], "lowest_form": {"segregation_energy_eV": {"r²SCAN": -1.54, "PBEsol": -1.38, "RPBE": -1.45}, "agreement": "The methods agree on the sign. In r²SCAN, PBEsol and RPBE the interface binds the guest. They span 0.16 eV, or 10% of the largest."}, "cohesion": {"method": "The cell is parted between its two materials by 13 Å of vacuum, with a dipole correction, and relaxed. The change in the work of separation is the guest's energy on the faces less that in its lowest form at the interface (Rice and Wang's measure), so a positive one strengthens it and a negative one embrittles it. This is ideal brittle parting, with no plasticity, and it matters only as far as the guest gathers there. r²SCAN relaxed 6 of the potential's forms on the faces. Some places that would also draw an added Cu atom out of the perfect crystal aren't counted for an added guest. The two materials stay joined at the cell's second interface.", "lab_check": "This sort missed its lab check, of the sign of a guest's effect on adhesion. With the guest in the lowest form that counted on either face, r²SCAN (in some cases r²SCAN+rVV10) had the right sign in 12 of 13 cases where it lowers a measured adhesion, and in 6 of 11 where it raises one (3 of 11 before we found values on oxides' faces unsound, and stopped counting them). With the guest kept on the wire's face those were 9 of 13 and 9 of 11. Most of the measurements are loose, and a bare face can be far more reactive than a real one.", "doubts": ["Some of these results are doubtful; see the notes after them."], "with_the_guest_on_the_face_of_the_wire": {"form": "in place of Cu, 0.2 Å beyond the outermost plane of the face of Cu", "r²SCAN": {"site_without_the_guest": {"neighbours": "7 Cu at a mean 2.48 Å"}, "guest_off_that_site_A": 0.48, "guest_to_neighbours_A": {"Cu": [2.56, 2.65, 2.65, 2.76, 2.76, 2.78, 2.79]}, "largest_move_of_the_host_A": 0.15, "guest_Bader_charge_e": 1.54, "guest_Hirshfeld_moment_muB": 0.0, "change_in_work_function_eV": -0.41, "segregation_energy_eV": -0.72}, "PBEsol": {"guest_Hirshfeld_moment_muB": 0.0}, "RPBE": {"guest_Hirshfeld_moment_muB": 0.0}, "change_in_work_of_separation_eV_per_guest": {"r²SCAN": 0.83, "PBEsol": 0.67, "RPBE": 1.14}, "at_this_coverage": {"r²SCAN": {"J_m2": 0.27, "percent_of_the_clean_work": 9.7}}, "agreement": "The methods agree on the sign. In r²SCAN, PBEsol and RPBE it raises the work of this parting, which isn't the easiest. They span 0.47 eV, or 41% of the largest."}, "with_the_guest_on_the_face_of_the_other_material": {"form": "added, 0.5 Å beyond the outermost plane of the face of Si3N4", "r²SCAN": {"guest_to_neighbours_A": {"N": [2.07, 2.18, 2.22], "Si": [2.53, 2.8]}, "largest_move_of_the_host_A": 0.52, "guest_Bader_charge_e": 1.83, "guest_Hirshfeld_moment_muB": 0.15, "change_in_work_function_eV": -1.62}, "PBEsol": {"guest_Hirshfeld_moment_muB": 0.17}, "RPBE": {"guest_Hirshfeld_moment_muB": 0.15}, "at_this_coverage": {"r²SCAN": {"J_m2": -0.35, "percent_of_the_clean_work": -12.7}}}, "notes_on_the_results": {"doubts": ["The clean Cu parts more easily within itself, so this isn't where the joint would break, and its own atoms may also gain by staying on the other face.", "So its faces are metastable, and the value of a guest that disturbs them is unsure by up to about 0.7 eV.", "The bare Si3N4 is rough and soft. "]}}, "structure": {"about": "The lowest form at the interface, relaxed in r²SCAN, in Å, from the guest outwards. The interface is normal to z.", "cell": [[7.585, 0.0, 0.0], [-3.792, 6.569, 0.0], [0.0, 0.0, 25.863]], "atoms": "Sc 0.00 0.00 0.00; N -0.30 1.83 1.00; N 0.75 -0.32 2.21; N -0.57 -2.33 0.95; Cu -1.91 -1.69 -0.49; Cu 2.48 0.56 -0.58; Cu 0.78 -2.42 -0.63; Cu 0.97 2.54 -0.48; Cu -0.44 -1.18 -2.54; Cu 0.85 1.03 -2.51; Si 0.57 1.43 2.44; Si -0.62 -1.42 2.43; Si -2.75 0.08 0.92; Cu -1.68 0.99 -2.51; N -2.00 -0.39 2.45; N 3.22 -0.53 0.95; Cu 2.03 -1.14 -2.50; Si -1.64 2.92 0.93; Si 2.38 -1.02 2.36; N -3.03 1.83 0.84; Cu 3.17 -1.98 -0.47; N 2.14 2.10 2.45; Cu -0.46 3.21 -2.45; Cu -3.04 -1.13 -2.50; N 2.17 -2.74 2.44; N -0.24 1.86 3.89; N -0.60 -2.33 3.89; Cu 0.81 -0.41 -4.61; Si -2.83 0.12 3.88; Cu -0.45 1.78 -4.55; Cu -1.72 -0.43 -4.58; N 3.16 -0.56 3.85; Si -1.64 2.88 3.88; Cu -4.20 1.06 -2.70; Cu -2.94 3.16 -2.73; N -3.01 1.84 3.85; Cu -0.47 -2.61 -4.63; N 0.77 -0.34 5.28; Si -4.66 2.50 0.93; Cu 2.06 1.80 -4.62; Si 0.58 1.37 5.34; Si -0.61 -1.37 5.34; Cu 2.10 -2.59 -4.63; Cu 3.33 -0.44 -4.62; N -2.03 -0.38 5.33; Cu -2.96 1.75 -4.67; Si 2.35 -1.03 5.32; N 2.16 2.07 5.33; N 2.18 -2.75 5.33; Si -4.59 2.52 3.89; Cu -0.47 0.33 -6.64; Cu -5.46 3.24 -2.46; Cu 0.81 -1.87 -6.67; Cu 4.60 -2.61 -4.55; Cu 2.07 0.33 -6.66; N -0.23 1.85 6.78; Cu -1.73 -1.86 -6.64; Cu 0.80 2.52 -6.64; N -0.63 -2.33 6.78; Cu -2.99 0.32 -6.67; Cu -1.72 2.51 -6.66; Si -2.82 0.12 6.79; N 3.18 -0.58 6.77; Si -1.63 2.87 6.79; N -3.02 1.84 6.78; Cu 3.34 -1.87 -6.66; N 0.78 -0.36 8.23; Cu -4.25 2.51 -6.68; Si 0.58 1.36 8.23; Si -0.61 -1.38 8.23; N -2.01 -0.37 8.23; Si -4.60 2.52 6.79; Si 2.36 -1.05 8.22; N 2.16 2.06 8.23; Cu -0.47 -1.13 -8.69; Cu 0.79 1.08 -8.70; N 2.18 -2.76 8.24; Cu -1.75 1.08 -8.73; Cu 2.07 -1.12 -8.70; Cu -2.99 -1.11 -8.69; Cu -0.47 3.26 -8.69; Cu -4.24 1.08 -8.74; Cu -2.99 3.24 -8.74; N -0.24 1.84 9.66; N -0.62 -2.35 9.66; Si -2.80 0.12 9.71; N 3.20 -0.58 9.66; Si -1.64 2.87 9.71; N -3.01 1.83 9.75; Cu 0.79 -0.38 -10.72; Cu -5.52 3.25 -8.68; Cu -1.74 -0.36 -10.75; Cu -0.51 1.84 -10.73; Si -4.60 2.50 9.71; Cu -0.48 -2.62 -10.74; Cu 2.07 1.81 -10.75; N 0.78 -0.36 11.11; Si 0.58 1.39 11.11; Si -0.64 -1.41 11.11; Cu 2.04 -2.58 -10.76; Cu 3.36 -0.36 -10.74; N -2.00 -0.37 11.14; Si 2.40 -1.07 11.11; N 2.15 2.05 11.14; Cu -3.00 1.81 -11.03; N 2.18 -2.76 11.14; Cu 4.58 -2.57 -10.70; Cu -0.49 0.49 -12.72; Cu 0.68 -1.88 -12.72; Cu 2.15 0.31 -12.72; Cu -1.74 -1.88 -12.70; Cu 0.73 2.58 -12.70; Cu -2.95 0.30 12.78; Cu -1.72 2.65 12.78; Cu 3.35 -1.79 -12.70; Cu -4.37 2.54 12.78"}, "run_times": ["relaxations with the learned potential PET-MAD, which propose the guest's sites, 3 runs (108 to 116 atoms): 133 to 254 s each on 16 vCPUs (AMD EPYC, Intel Xeon).", "r²SCAN relaxation, 25 runs (108 to 117 atoms): 95 to 799 s each on 8 vCPUs (AMD EPYC, Intel Xeon).", "r²SCAN single point, with a search for lower electronic states, in the DFT code, 3 runs (108 to 116 atoms): 29 to 62 s each on one H200.", "r²SCAN single point, with a search for lower electronic states, in the DFT code, 11 runs (108 to 117 atoms): 427 to 1,959 s each on 16 vCPUs (AMD EPYC, Intel Xeon, Intel Xeon 6975P-C).", "PBEsol stresses of the perfect crystal, for its lattice, in the DFT code (1 atoms): 4 s on 16 vCPUs (AMD EPYC).", "PBEsol single point, with a search for lower electronic states, in the DFT code, 2 runs (108 to 116 atoms): 302 to 421 s each on 16 vCPUs (AMD EPYC, AMD EPYC 9755).", "PBEsol single point, with a search for lower electronic states, in the DFT code, 2 runs (108 to 116 atoms): 22 to 25 s each on one H200.", "RPBE stresses of the perfect crystal, for its lattice, in the DFT code (1 atoms): 5 s on 16 vCPUs (AMD EPYC).", "RPBE single point, with a search for lower electronic states, in the DFT code, 2 runs (108 to 116 atoms): 451 to 1,068 s each on 16 vCPUs (AMD EPYC 9755, Intel Xeon).", "RPBE single point, with a search for lower electronic states, in the DFT code, 4 runs (108 to 117 atoms): 28 to 31 s each on one H100.", "RPBE single point, with a search for lower electronic states, in the DFT code, 2 runs (116 atoms): 24 to 31 s each on one H200.", "r²SCAN relaxation (117 atoms): 668 s on 16 vCPUs (Intel Xeon).", "PBEsol single point, with a search for lower electronic states, in the DFT code, 4 runs (116 to 117 atoms): 33 to 41 s each on one H100."]}